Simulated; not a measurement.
{"formula": "Cs2NaFeH6", "space_group": "P-3m1", "property": "electric field gradients and quadrupole couplings", "method": {"name": "r²SCAN", "program": "dft", "known_error": "In our tests on 74 crystals, none a known magnet or with a U, 83 quadrupole couplings lay typically 10% from the measured ones, but small ones can be far off, and in four salts with nearly degenerate d orbitals Fe's Mössbauer splittings were mostly 1.6 to 3 times too large."}, "notes": ["The gradients are for atoms at rest. Vzz is the tensor's principal value of largest size. A coupling is the size of eQVzz/h, for the isotope's tabulated quadrupole moment Q (Stone, IAEA, INDC(NDS)-0833, 2021).", "The gradients are those of the magnetic state, whose order, uneven filling of the orbitals or slight distortion can give a site a gradient or an asymmetry that the structure's symmetry forbids. Where it makes a site's atoms differ, the largest is given. An NQR line leaves out the hyperfine field of that order, which would split it.", "Our tests had no ²H.", "The remaining notes are on the crystal's structure and ground state.", "r²SCAN can choose the wrong magnetic order, or give one to a crystal that really has none.", "r²SCAN puts the magnetic metals Cr, Fe and Co too low in energy beside many of their compounds, so this crystal's energy above the hull may be too high."], "caution": "The crystal's structure or ground state is in some doubt; see the notes after the results.", "values": {"sites": {"Cs": {"Vzz_1e21_V_per_m2": 10.0, "asymmetry": 0.09, "isotope": "133Cs", "quadrupole_coupling_size_MHz": 0.831, "highest_NQR_line_MHz": 0.178}, "Na": {"Vzz_1e21_V_per_m2": -3.53, "asymmetry": 0.03, "Vzz_axis": "along c", "isotope": "23Na", "quadrupole_coupling_size_MHz": 8.89, "highest_NQR_line_MHz": 4.44}, "Fe": {"Vzz_1e21_V_per_m2": -12.2, "asymmetry": 0.32}, "H": {"Vzz_1e21_V_per_m2": 0.82, "asymmetry": 0.21, "isotope": "2H", "quadrupole_coupling_size_MHz": 0.056, "highest_NQR_line_MHz": 0.045}}}, "structure": {"cell": {"a": 6.245, "c": 5.502}, "sites": [["Cs", "2d", "1/3", "2/3", 0.2948], ["Na", "1a", 0, 0, 0], ["Fe", "1b", 0, 0, 0.5], ["H", "6i", 0.1223, 0.8777, 0.6706]], "relaxed_in": "r²SCAN", "starting_structure": "a guess, made by putting other elements into another crystal's structure, and relaxing or resizing it with learned potentials"}, "ground_state": {"method": "r²SCAN", "program": "dft", "energy_above_hull_meV_per_atom": 1, "magnetic_order": "antiferromagnetic", "kind_of_order_is_decided_in_this_method": false}, "notes_on_the_results": {"notes": ["The remaining notes are on the crystal's structure and ground state.", "The magnetic order is undecided, since the lowest states are too close to rank with confidence.", "In its magnetic order, a distortion strains the crystal by up to 0.3% and shifts atoms by up to 0.04 Å, which is averaged out in the structure that is given.", "Without a U, the gap in r²SCAN of a compound with moments on an open d shell can be several times too narrow."]}, "run_times": {"this_property": ["r²SCAN single point with electric field gradients (20 atoms, 96 k-points, spin-polarised): 14 s on 16 vCPUs (Intel Xeon)."]}}